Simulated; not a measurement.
{"formula": "CsNaPbO3", "space_group": "Cmcm", "property": "electric field gradients and quadrupole couplings", "method": {"name": "r²SCAN", "program": "dft", "known_error": "In our tests on 74 crystals, 83 quadrupole couplings of various elements lay typically 10% from the measured ones, and within 25% four times in five, though small ones can be far off."}, "notes": ["The gradients are for atoms at rest. Vzz is the tensor's principal value of largest size. A coupling is the size of eQVzz/h, for the isotope's tabulated quadrupole moment Q (Stone, IAEA, INDC(NDS)-0833, 2021). A site's number counts its element's sites in the structure's order.", "Spin–orbit coupling is left out, which can move the gradients at and beside Pb. In our tests it moved some heavy elements' by next to nothing, and Bi's in Bi₂Se₃ by over half.", "We haven't compared a gradient at Pb with measurement, so the known error doesn't cover it.", "The remaining notes are on the crystal's structure and ground state.", "The gap in r²SCAN is typically 20 to 30% too narrow, by our tests."], "values": {"sites": {"Cs": {"Vzz_1e21_V_per_m2": 15.6, "asymmetry": 0.09, "isotope": "133Cs", "quadrupole_coupling_size_MHz": 1.29, "highest_NQR_line_MHz": 0.277}, "Na": {"Vzz_1e21_V_per_m2": -0.37, "asymmetry": 0.21, "Vzz_axis": "along a", "isotope": "23Na", "quadrupole_coupling_size_MHz": 0.919, "highest_NQR_line_MHz": 0.463}, "Pb": {"Vzz_1e21_V_per_m2": -15.8, "asymmetry": 0.69}, "O1": {"Vzz_1e21_V_per_m2": 15.1, "asymmetry": 0.03, "isotope": "17O", "quadrupole_coupling_size_MHz": 9.33, "highest_NQR_line_MHz": 2.8}, "O2": {"Vzz_1e21_V_per_m2": -8.03, "asymmetry": 0.76, "isotope": "17O", "quadrupole_coupling_size_MHz": 4.97, "highest_NQR_line_MHz": 1.37}}}, "structure": {"cell": {"a": 6.194, "b": 11.79, "c": 6.044}, "sites": [["Cs", "4c", 0, 0.2349, 0.25], ["Na", "4c", 0, 0.9257, 0.25], ["Pb", "4c", 0, 0.5587, 0.25], ["O", "4c", 0, 0.7312, 0.25], ["O", "8e", 0.2706, 0, 0]], "relaxed_in": "r²SCAN", "starting_structure": "a calculated one from the Alexandria database"}, "ground_state": {"method": "r²SCAN", "program": "dft", "energy_above_hull_meV_per_atom": 38, "magnetic_order": "none"}, "run_times": {"this_property": ["r²SCAN single point with electric field gradients (12 atoms, 200 k-points): 32 s on 4 vCPUs (Intel Xeon)."]}}